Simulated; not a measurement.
{"formula": "Y4RuCu2In", "space_group": "R-3m", "property": "plasma frequency and Fermi velocity", "method": {"name": "r²SCAN", "program": "The DFT code and BoltzTraP2 26.3.1", "known_error": "In our tests on 28 metals, its plasma frequencies missed the measured ones by 13% in the median and were mostly too high, most of all in the magnets Fe and FeSn, at 1.7 and 2.6 times the measured."}, "notes": ["BoltzTraP2 interpolated the bands from 396 irreducible k-points. The sums over the Fermi surface are at 300 K, without spin–orbit coupling. The plasma frequency is Drude's, unscreened. All electrons are taken to have one mean free path λ, which isn't calculated. Correlations that make electrons heavier are left out."], "values": {"plasma_frequency_eV": 3.76, "rms_fermi_velocity_1e5_m_per_s": 4.99, "resistivity_times_mean_free_path_1e-16_ohm_m2": 18.0, "lowest_plasma_frequency_eV": 3.06, "highest_plasma_frequency_eV": 4.07, "resistivity_times_mean_free_path_along_best_axis_1e-16_ohm_m2": 15.5, "resistivity_times_mean_free_path_along_worst_axis_1e-16_ohm_m2": 26.7}, "structure": {"cell": {"a": 4.993, "c": 24.434}, "sites": [["Y", "6c", 0, 0, 0.1155], ["Y", "6c", 0, 0, 0.3678], ["Ru", "3a", 0, 0, 0], ["Cu", "6c", 0, 0, 0.2439], ["In", "3b", 0, 0, 0.5]], "relaxed_in": "r²SCAN", "starting_structure": "a calculated one from the Alexandria database"}, "ground_state": {"method": "r²SCAN", "program": "dft", "energy_above_hull_meV_per_atom": 27, "magnetic_order": "none"}, "notes_on_the_results": {"notes": ["The plasma frequency is 4.07 eV in the ab plane and 3.06 along c, with a root mean square of 3.76. On their own k-mesh, these sums have 0.48 states per eV and atom at the Fermi level.", "The resistivity times λ is 15.5 × 10⁻¹⁶ Ω m² in the ab plane and 26.7 along c, with a harmonic mean of 18.0."]}, "run_times": {"this_property": ["r²SCAN single point with band energies (8 atoms, 256 k-points, bands at 58 k-points): 15 s on 4 vCPUs (AMD EPYC).", "r²SCAN single point with band energies, 4 runs (8 atoms, 256 k-points): from 7 s (bands at 132 k-points) to 14 s (bands at 320 k-points) on 16 vCPUs (AMD EPYC), summing to 46 s.", "BoltzTraP2, band interpolation and Boltzmann transport, 3 runs (8 atoms, 5 bands): from 3 s (58 irreducible k-points) to 4 s (396 irreducible k-points) on 4 vCPUs (AMD EPYC), summing to 11 s.", "Together these used 14 vCPU-minutes."]}}